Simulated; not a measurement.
{"formula": "Ag5SnSe5", "space_group": "C2/m", "property": "plasma frequency and Fermi velocity", "method": {"name": "r²SCAN", "program": "The DFT code and BoltzTraP2 26.3.1", "known_error": "In our tests on 28 metals, its plasma frequencies missed the measured ones by 13% in the median and were mostly too high, most of all in the magnets Fe and FeSn, at 1.7 and 2.6 times the measured."}, "notes": ["BoltzTraP2 interpolated the bands from 614 irreducible k-points. The sums over the Fermi surface are at 300 K, without spin–orbit coupling. The plasma frequency is Drude's, unscreened. All electrons are taken to have one mean free path λ, which isn't calculated. Correlations that make electrons heavier are left out."], "structure": {"cell": {"a": 12.401, "b": 5.455, "c": 7.723, "beta": 107.48}, "sites": [["Ag", "2a", 0, 0, 0], ["Ag", "4i", 0.3348, 0, 0.6743], ["Ag", "4i", 0.3462, 0, 0.1565], ["Sn", "2c", 0, 0, 0.5], ["Se", "2d", 0, 0.5, 0.5], ["Se", "4i", 0.1544, 0, 0.3126], ["Se", "4i", 0.1675, 0, 0.8359]], "relaxed_in": "r²SCAN", "starting_structure": "a calculated one from the Alexandria database"}, "values": {"plasma_frequency_eV": 3.31, "rms_fermi_velocity_1e5_m_per_s": 4.85, "resistivity_times_mean_free_path_1e-16_ohm_m2": 22.8, "lowest_plasma_frequency_eV": 2.16, "highest_plasma_frequency_eV": 4.09, "resistivity_times_mean_free_path_along_best_axis_1e-16_ohm_m2": 15.3, "resistivity_times_mean_free_path_along_worst_axis_1e-16_ohm_m2": 48.0}, "ground_state": {"method": "r²SCAN", "program": "dft", "energy_above_hull_meV_per_atom": 74, "magnetic_order": "none"}, "notes_on_the_results": {"notes": ["The plasma frequency is 4.09 eV along b, 3.39 at 7° from c and 2.16 at 7° from the normal to the bc plane, with a root mean square of 3.31. On their own k-mesh, these sums have 0.40 states per eV and atom at the Fermi level.", "The resistivity times λ is 15.3 × 10⁻¹⁶ Ω m² along b, 22.1 at 4° from c and 48.0 at 4° from the normal to the bc plane, with a harmonic mean of 22.8."]}, "run_times": {"this_property": ["r²SCAN single point with band energies, 5 runs (11 atoms, 200 k-points): from 12 s (bands at 86 k-points) to 32 s (bands at 614 k-points) on 16 vCPUs, summing to 2.1 min.", "BoltzTraP2, band interpolation and Boltzmann transport, 3 runs (11 atoms, 4 bands): from 3 s (86 irreducible k-points) to 5 s (614 irreducible k-points) on 4 vCPUs (AMD EPYC), summing to 11 s.", "Together these used 35 vCPU-minutes."]}}